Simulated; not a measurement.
{"formula": "Y6Ru5Zn", "space_group": "Immm", "property": "optical response and colour of a metal", "method": {"name": "r²SCAN", "program": "dft", "known_error": "In our tests on 21 metals, its reflectance near 633 nm missed the measured one by 4 percentage points in the median, but by 19 to 28 in copper, TiN and AuAl₂, and in an earlier test by 38 in VN."}, "notes": ["The spectrum is that of independent particles, without local fields or spin–orbit coupling. The free electrons' damping isn't calculated, but taken as 0.1 eV. The transitions between bands are smeared by 0.1 eV, and their lifetimes, which would smooth peaks and dips, are left out.", "A reflectance is a flat surface's at normal incidence, and the colour is that of its mirror reflection in daylight. They and ε are means over polarisations. The film is free-standing and has that mean ε, and the sunlight is AM1.5G. The sphere is far smaller than the wavelength, and a value for a range is a mean over photon energy. The dip is the lowest clear local minimum from 390 to 750 nm, and its place is only rough.", "The lowest plasmon is taken as the first energy at which ε₁ rises through zero with an ε₂ under 2, or under 5 if that zero is sharp. The strongest peak of energy loss can lie far higher. Over 8 eV ε₁ often grazes zero, so the plasmon can be many eV wide, and another zero could have counted. Its energy hasn't been tested against measurement."], "values": {"unscreened_plasma_energy_of_free_electrons_eV": 4.44, "least_unscreened_plasma_energy_over_polarisations_eV": 4.3, "polarisation_of_plasmon_and_onset": "none, as they are those of the mean ε", "lowest_plasmon_eV": 11.4, "interband_onset_eV": null, "reflectance_percent": {"450 nm": 39, "550 nm": 47, "633 nm": 55, "650 nm": 57}, "permittivity_at_633_nm": {"ε1": -4.5, "ε2": 13}, "dip_in_reflectance": {"wavelength_nm": 440, "reflectance_percent": 39}, "interband_ε2": {"0.5 eV": 77, "0.75 eV": 46, "1 eV": 40, "1.25 eV": 24, "1.5 eV": 20, "2 eV": 12, "3 eV": 11, "5 eV": 9.1}, "plasmonic_quality_−ε1/ε2_at_633_nm": 0.35, "colour_CIELAB": {"L*": 75, "a*": 4, "b*": 10, "C*": 11}, "sunlight_absorbed_by_an_opaque_piece_percent": 40, "daylight_through_a_10_nm_film_percent": 36, "width_of_hyperbolic_range_eV": 0.0, "absorption_of_a_small_sphere_in_water_um2_per_um3": {"400 to 700 nm": 20, "700 to 1350 nm": 5.6}, "mean_interband_ε2_from_800_to_2500_nm": 38}, "structure": {"cell": {"a": 4.84, "b": 6.851, "c": 14.434}, "sites": [["Y", "4g", 0, 0.2405, 0], ["Y", "8l", 0, 0.2547, 0.3297], ["Ru", "2b", 0, 0.5, 0.5], ["Ru", "4i", 0, 0, 0.1663], ["Ru", "4j", 0.5, 0, 0.3354], ["Zn", "2c", 0.5, 0.5, 0]], "relaxed_in": "r²SCAN", "starting_structure": "a guess, made by putting other elements into another crystal's structure, and relaxing or resizing it with learned potentials"}, "ground_state": {"method": "r²SCAN", "program": "dft", "energy_above_hull_meV_per_atom": 5, "magnetic_order": "none"}, "notes_on_the_results": {"notes": ["The free electrons' plasma energy is 4.44 eV (4.6 along a, 4.3 along b and 4.3 along c). The mean ε₁ first rises through zero at 2.41 eV, but with an ε₂ of 10 that is too damped to count as a plasmon. The lowest zero that is sharp, or has little loss, is the plasmon at 11.40 eV.", "Up to 8 eV, the mean ε₂ of the transitions between bands has a local peak of 15 at 3.8 eV. It is already over 1 at 0.3 eV, the lowest energy that is looked at, so no onset is given. A clear window, in which it stays under 1 just above the plasmon, is looked for only where the plasmon lies under 5 eV.", "At 633 nm, depending on the polarisation, it reflects 50% along a, 58% along b and 56% along c, a contrast of 8 points.", "The absorption of a small sphere of it in water has no strong, clear peak between 0.5 and 5 eV, but rises to 59 μm² per μm³ by 5 eV. The sphere's plasmon needs ε₁ near −3.5 and a small ε₂.", "From 2.37 eV to 2.49 eV, ε₁ is negative for one polarisation and positive for another. But to count as hyperbolic it has to be larger in size than ε₂ in both, and no such range is 0.05 eV wide. Within that stretch it comes nearest at 2.42 eV, where ε is 0.67 + 10i along a, −0.69 + 10i along b and 0.25 + 11i along c."]}, "run_times": {"this_property": ["r²SCAN single point with independent-particle optics (12 atoms, 243 k-points, 205 bands, k·p interpolation between the k-points): 3.4 min on 4 vCPUs (AMD EPYC)."]}}